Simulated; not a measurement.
{"formula": "BiSiTe3", "space_group": "P-31m", "property": "point defect", "of": {"defect": "Se on Te's site"}, "method": {"name": "HSE06 supercell at one k-point, with the atoms held where r²SCAN+rVV10 left them after a search in PBEsol, and corrected for its size", "program": "VASP 6.6.1, with our DFT code for the band gap and the permittivities, and pydefect 0.10.1 for the correction", "known_error": "This sort of defect wasn't checked systematically, but donors' levels deeper than 0.1 eV were 0.3 eV from measured ones on average, and anion vacancies' 0.5 eV."}, "notes": ["Charges from +2 to −2 were calculated, in a supercell of 50 atoms whose images lie 10.3 Å apart. There, at one mean-value k-point, away from Γ, VASP relaxed 15 defect structures with PBEsol, and then, with r²SCAN+rVV10, the best at each charge that the defect held. A relaxation stops, often at its first step in the second functional, once it is predicted to gain under 4 meV more in the first or 8 meV in the second, and that gain is counted. One that runs out of steps may have up to 50 meV left. The size correction (after Kumagai and Oba) uses a static permittivity of 10 to 34 by axis.", "An electron that might trap itself beside it wasn't sought. Only the nearest neighbours are listed, so longer bonds may be left out.", "The remaining notes are on the crystal's structure and ground state.", "The ground state's two gaps alone don't show whether spin–orbit coupling has inverted the bands.", "Without spin–orbit coupling, the gap in r²SCAN+rVV10 of a compound of Pb, Bi or Po can be far wider than the real one, as it is in PbTe and Bi₂Te₃.", "With spin–orbit coupling a gap in r²SCAN+rVV10 is usually too narrow, unless the bands are inverted, so it needn't be nearer the real one than the gap without."], "caution": "Some of these results are doubtful; see the notes after them.", "structure": {"cell": {"a": 7.294, "c": 7.306}, "sites": [["Bi", "2c", "1/3", "2/3", 0], ["Si", "2e", 0, 0, 0.1584], ["Te", "6k", 0.3265, 0, 0.2725]], "relaxed_in": "r²SCAN+rVV10", "starting_structure": "a calculated one, made by putting other elements into a structure from the Materials Project or the Crystallography Open Database and relaxing it with the learned potential PET-OMat"}, "values": {"host_band_gap_eV": 1.18, "stable_charges": [0, -2], "transition_levels": [{"charges": "0/-2", "above_valence_band_eV": 1.17, "below_conduction_band_eV": 0.01}]}, "ground_state": {"method": "r²SCAN+rVV10", "program": "our DFT code", "energy_above_hull_meV_per_atom": 0, "magnetic_order": "none"}, "notes_on_the_results": {"notes": ["VASP then ran HSE06 on three of the defect's structures and on the perfect cell, with the atoms held. Those are the states that were stable in r²SCAN or might become so, and the hybrid hasn't tested any other charge. The valence-band top is the perfect cell's highest level, moved by r²SCAN's step from its k-point to the true top, and the gap of 1.2 eV is HSE06's by our DFT code. These values leave out spin–orbit coupling, which narrows the ground state's gap by 0.71 eV.", "As the Fermi level rises through the gap, the defect's charge goes from 0 to −2. (0/−2) lies 1.17 eV above the valence-band top and 0.01 eV below the conduction-band bottom. It takes more than one electron at once (negative U), and there the charge −1 lies 0.29 eV higher. No positive state was found to be stable in the gap.", "Counting from the valence-band top, the study from r²SCAN+rVV10's energies, in the same gap, has (0/−2) at 1.17 eV.", "At a charge of 0, it has 1 Si at 2.29 Å, where Te had 1 Si at 2.52 Å, and lies 0.3 Å off the site. At a charge of −2, it has 1 Si at 2.23 Å, where Te had 1 Si at 2.52 Å, and lies 0.5 Å off the site.", "That near the conduction-band bottom, and at so high a charge, (0/−2) may not lie in the gap at all, given the error of the correction for the cell's size."]}, "run_times": {"this_property": ["Our DFT code, r²SCAN single point, 2 runs (10 atoms): 8 s (4×4×4 k-mesh) and 16 s (5×5×5 k-mesh) on 4 vCPUs (Intel Xeon).", "Our DFT code, r²SCAN single point with band energies, 3 runs (10 atoms, 4×4×4 k-mesh): from 8 s (bands at 10 k-points) to 12 s (bands at 34 k-points) on 4 vCPUs, summing to 29 s.", "Our DFT code, HSE06 single point with band energies (10 atoms, 4×4×4 k-mesh, bands at 2 k-points): 2.0 min on 16 vCPUs (Intel Xeon).", "Our DFT code, r²SCAN DFPT Γ-point phonons, permittivity and Born charges with their ground state (10 atoms, 81 k-points, 375-point k-mesh for the density and further k-points of its own for the field's response): 5.4 min on 4 vCPUs (AMD EPYC).", "pydefect, finite-size charge corrections, 16 runs: 2 to 3 s each on 4 vCPUs (AMD EPYC), summing to 47 s.", "Its runs, timed or not, include those on the perfect crystal, and the semilocal search for the defect's structures."]}}